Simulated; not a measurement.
{"formula": "Ag6BrF7", "space_group": "R3", "property": "band gap", "method": {"name": "HSE06, without phonons or spin–orbit coupling, but for the values that name the coupling", "program": "dft", "known_error": "In our tests on 80 compounds of Cu or Ag, HSE06 missed the measured gap by 0.35 eV on average, and was usually too narrow."}, "notes": ["HSE06's band edges were sought on its k-mesh, at points where the ground state's bands lie at or near their edges, and where its own levels pointed to a narrower gap. So a place that symmetry doesn't fix is usually taken from those bands, and is only rough.", "The change that spin–orbit coupling makes to the gap is from HSE06 made self-consistent with it.", "Coordinates of k are in the reciprocal axes of the conventional cell."], "caution": "The crystal's structure or ground state is in some doubt; see the notes after the results.", "structure": {"cell": {"a": 7.049, "c": 15.51}, "sites": [["Ag", "9b", 0.0052, 0.3138, 0], ["Ag", "9b", -0.001, 0.6459, 0.1808], ["Br", "3a", 0, 0, 0.6004], ["F", "3a", 0, 0, 0.9546], ["F", "9b", 0.0153, 0.7559, 0.3605], ["F", "9b", 0.0498, 0.36, 0.8234]], "relaxed_in": "r²SCAN", "starting_structure": "a calculated one from the Alexandria database"}, "values": {"band_gap_eV": 0.27, "gap_type": "indirect, but nearly direct", "valence_top_at": "near k = (0.04, 0.29, 1.05)", "conduction_bottom_at": "near k = (0.08, 0.14, 0.86)", "least_direct_gap_eV": 0.3, "least_direct_gap_at": "near k = (0.06, 0.2, 0.86)", "band_gap_with_spin_orbit_eV": 0.24, "gap_type_with_spin_orbit": "indirect", "least_direct_gap_with_spin_orbit_eV": 0.27}, "ground_state": {"method": "r²SCAN", "program": "dft", "energy_above_hull_meV_per_atom": 43, "band_gap_eV": 0.14, "magnetic_order": "none"}, "notes_on_the_results": {"notes": ["At their nearest, the two edges' k-points lie 0.16 Å⁻¹ apart.", "The remaining notes are on the crystal's structure and ground state.", "Started from a learned potential's guess instead, DFT relaxes the crystal into another form, with space group P1 and 16.29 Å³ per atom, which is 10 meV per atom lower, and which the energy above the hull doesn't count."]}, "run_times": {"this_property": ["HSE06 single point with band energies, 4 runs (14 atoms, 4×4×4 k-mesh): from 78 s to 1.7 min (both of those: bands at 15 k-points) on 16 vCPUs (Intel Xeon), summing to 6.0 min.", "HSE06 single point (14 atoms, 4×4×4 k-mesh): 21 s on 16 vCPUs (AMD EPYC).", "r²SCAN+SOC single point with band energies (14 atoms, 4×4×4 k-mesh, with a search for the band edges over many further k-points): 10 s on 16 vCPUs (AMD EPYC).", "HSE06+SOC single point with band energies, 3 runs (14 atoms, 4×4×4 k-mesh): from 4.3 min (bands at 14 k-points) to 8.8 min (bands at 5 k-points) on 32 vCPUs (AMD EPYC), summing to 18 min.", "Together these used 11 vCPU-hours."]}}